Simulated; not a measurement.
{"formula": "Ca2Mo3O8", "space_group": "P-1", "property": "relaxed structure and formation energy", "method": {"name": "r²SCAN+U (U = 2.7 eV on Mo)", "program": "our DFT code", "known_error": "On oxides and halides with a U in our tests, it missed measured formation enthalpies by 0.03 eV per atom and volumes by 1% on average. Its competing phases and elements may have used any of our builds. Put on one zero, their energies agreed within 0.13 meV per atom in nine of ten, but about one magnetic run in fifty ended in another state."}, "notes": ["DFT took every step of the relaxation. No distortion of lower symmetry was looked for, except any that an order of spins or orbitals brings, so the crystal may be unstable against one.", "The hull is built from a list of measured and predicted phases of these elements, in the same method. Most of those were relaxed by a learned potential and then loosely by DFT, which in a few left the potential's cell as it was.", "The energies of the metals with a U, and of O₂, F₂ and Cl₂, each have a shift that is fitted to measured formation enthalpies.", "A label such as Mo1 counts that element's sites, in the structure's order.", "The formation energy is relative to fcc Ca, Mo's fitted energy and O₂'s fitted energy.", "In r²SCAN+U, our DFT code puts Mo₂O₃, of which our lists have no measured sample, 0.2 eV per Mo below a mixture of Mo and MoO₂, with the metal at its fitted energy. VASP, whose U acts on other orbitals, puts it 0.1 eV above. So the energy of a reaction in which trivalent Mo changes its valence is unsure by a few tenths of an eV per Mo, which can bear on the energy above the hull.", "The gap in r²SCAN+U may be too narrow, but a U on Mo or W can also open a gap in a crystal that is really a metal.", "r²SCAN+U can choose the wrong magnetic order, or give one to a crystal that really has none.", "With a U, an order of the d orbitals can distort a crystal far more than it really does."], "caution": "Some of these results are doubtful; see the notes after them.", "values": {"formation_energy_eV_per_atom": -2.468, "energy_above_hull_meV_per_atom": 46, "band_gap_eV": 1.54, "gap_is_direct": false, "least_direct_gap_eV": 1.61, "density_g_per_cm3": 4.72, "volume_Å3_per_atom": 13.43, "magnetic_order": "ferrimagnetic", "kind_of_order_is_decided_in_this_method": true, "net_moment_μB_per_formula_unit": 2.0, "dimensions_of_bonding": 3, "is_polar": false, "nearest_neighbours_Å": {"Mo–O": 1.92, "Ca–O": 2.32}, "neighbours": {"Ca": "6 O at 2.32 to 2.49 Å [distorted CaO₆ trigonal prism]", "Mo1 and Mo2": "6 O at 1.92 to 2.13 Å [MoO₆ octahedron, uneven bonds, angles 78 to 104°]", "O1 and O2": "2 Mo at 2.01 to 2.05 Å (97 to 101° apart) and 2 Ca at 2.34 to 2.49 Å", "O3": "3 Mo (1 at 2.10 and 2 at 2.13 Å) and 1 Ca at 2.36 Å", "O4": "2 Mo at 1.92 and 2.09 Å (101° apart) and 1 Ca at 2.32 Å"}, "shortest_distances_of_other_pairs_Å": {"Mo–Mo": 3.04, "Ca–Mo": 3.4, "Ca–Ca": 3.75}, "lowest_mixture_of_other_formulas": [{"formula": "CaMo2O4", "space_group": "Pnma", "share_of_atoms": 0.538, "formation_energy_eV_per_atom": -2.387, "structure_is_from": "the Materials Project"}, {"formula": "CaMoO4", "space_group": "I4_1/a", "share_of_atoms": 0.462, "formation_energy_eV_per_atom": -2.662, "structure_is_from": "the Materials Project"}], "energy_above_that_mixture_meV_per_atom": 46}, "structure": {"cell": {"a": 5.213, "b": 6.393, "c": 6.441, "alpha": 119.61, "beta": 107.75, "gamma": 90.31}, "sites": [["Ca", "2i", 0.1584, 0.7231, 0.4442], ["Mo", "1a", 0, 0, 0], ["Mo", "2i", 0.4926, 0.2627, 0.0075], ["O", "2i", 0.0988, 0.1048, 0.7779], ["O", "2i", 0.0991, 0.6765, 0.7897], ["O", "2i", 0.424, 0.0933, 0.2051], ["O", "2i", 0.438, 0.5913, 0.202]], "relaxed_in": "r²SCAN+U (U = 2.7 eV on Mo)", "before_relaxation": {"source": "a calculated one from the Alexandria database", "space_group": "C2/m", "cell": {"a": 11.369, "b": 6.255, "c": 5.425, "beta": 110.08}, "sites": [["Ca", "4i", 0.2774, 0, 0.8408], ["Mo", "2a", 0, 0, 0], ["Mo", "4h", 0, 0.2625, 0.5], ["O", "4i", 0.1007, 0, 0.4173], ["O", "4i", 0.3879, 0, 0.5515], ["O", "8j", 0.1069, 0.2255, 0.8974]]}}, "notes_on_the_results": {"notes": ["The crystal's relaxation began in space group C2/m with 13 atoms in the primitive cell, and didn't keep that symmetry.", "Through its 6 O, Ca shares edges with 2 Ca and 3 Mo, and corners with 7 Mo. Through its 6 O, Mo1 shares edges with 2 Ca and 4 Mo, and corners with 6 Ca. Through its 6 O, Mo2 shares edges with 2 Ca and 4 Mo, and corners with 4 Ca.", "Started from a learned potential's guess instead, DFT relaxes the crystal into another form, which isn't clearly lower.", "Learned potentials relaxed some other structures of this formula and put them higher, and DFT didn't calculate them, so one may still be lower.", "Against the structure on which the magnetic orders were first compared, the lowest one's relaxation strains the crystal by up to 1.7%.", "Occupations of the d shells' natural orbitals, out of 1 for each spin, with U = 2.7 eV on Mo: Mo1, majority 0.98, 0.96, 0.37, 0.33, 0.27 and minority 0.34, 0.31, 0.23, 0.16, 0.15; Mo2, majority 0.98, 0.97, 0.38, 0.33, 0.32 and minority 0.33, 0.31, 0.22, 0.15 × 2.", "The electrons with a U may settle in several states, and this is the lowest that a search found in this cell. The orbitals with a U have less symmetry than the starting structure, and the atoms were free to follow.", "The band gap runs from the top of the valence bands at the zone-boundary point k = (0.5, 0, 0) in the majority spin to the bottom of the conduction bands at the zone-boundary point k = (0, 0, 0.5) in the other. The least direct gap within one spin lies at the zone-boundary point k = (0.5, 0, 0). Here k is in the reciprocal axes of the conventional cell.", "A U works against bonds between atoms of Mo or W, and favours moments in their place. In our tests the U stretched the Mo–Mo pairs of four halides 0.6 to 0.7 Å beyond their measured lengths, which r²SCAN alone missed by 0.2 to 0.3. It stretched two other crystals' by 0.2, and left several as they were. In this crystal, atoms of Mo or W have moments, and their polyhedra share edges or faces. Not all such neighbours really bond. But if these do, their moments, their couplings and the gap may be false, and a form with shorter bonds may be more stable. An oxide may also seem much more stable than it is: of 36 with such moments, the U lowered the energy above the hull in 28, and by over 100 meV per atom in 11."]}, "run_times": {"relaxation_and_ground_state": ["The learned potential PET-MAD, first guess at the structure, which DFT may not use (13 atoms): 17 s on 4 vCPUs (AMD EPYC).", "Our DFT code, r²SCAN+U single point, 61 runs (13 atoms): from 12 s (60 k-points, light settings) to 43 s (64 k-points, spin-polarised) on 4 vCPUs (AMD EPYC), summing to 23 min.", "Our DFT code, r²SCAN+U single point, 87 runs (spin-polarised): from 8 s (26 atoms, 32 k-points, light settings) to 94 s (26 atoms, 126 k-points) on 16 vCPUs (AMD EPYC), summing to 28 min.", "Our DFT code, r²SCAN+U search for the lowest filling of the orbitals, 13 runs (spin-polarised, light settings): from 15 s (13 atoms, 3×3×3 k-mesh) to 9.4 min (13 atoms, 16 k-points) on 4 vCPUs (AMD EPYC), summing to 33 min.", "Our DFT code, r²SCAN+U single point, 5 runs (13 atoms, 60 k-points, spin-polarised): 27 to 38 s each on 4 vCPUs (AMD EPYC), summing to 2.8 min.", "Our DFT code, r²SCAN+U single point, 7 runs (spin-polarised, light settings): from 15 s (13 atoms, 150 k-points) to 3.7 min (26 atoms, 90 k-points) on 16 vCPUs (AMD EPYC), summing to 11 min.", "Our DFT code, r²SCAN+U relaxation, 57 runs: from 10 s (13 atoms, 60 k-points, spin-polarised, 2 steps) to 3.2 min (26 atoms, 60 k-points, spin-polarised, 16 steps) on 16 vCPUs (AMD EPYC), summing to 44 min.", "Our DFT code, r²SCAN+U relaxation (13 atoms, 60 k-points, 12 steps): 45 s on 4 vCPUs (AMD EPYC).", "Our DFT code, r²SCAN+U single point with band energies, 3 runs (13 atoms, 252 k-points, spin-polarised): from 18 s (bands at 29 k-points) to 23 s (bands at 203 k-points) on 16 vCPUs (AMD EPYC), summing to 63 s.", "Together these used 26 vCPU-hours."]}}